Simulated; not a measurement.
{"property": "capture of carriers at a defect's level", "host": "silicon", "formula": "Si", "space_group": "Fd-3m", "defect": "As on a site of Si next to Sb on a site of Si", "symbol": "As_Si–Sb_Si", "level": "(+1/0)", "series": ["Capture at the levels of As_Si–Sb_Si in silicon", "Capture at the (+1/0) level of As_Si in silicon, alone and with a neighbouring defect", "Capture at the (+1/0) level of Sb_Si in silicon, alone and with a neighbouring defect"], "method": "Every value is calculated by DFT, and not measured, in our plane-wave PAW DFT code. Each is under its method's name: the screened hybrid HSE06; DD-r²SCAN, which is r²SCAN with a share of 1/ε∞ = 0.089 of unscreened exact exchange; the middle-range hybrid HISS; or plain r²SCAN, whose gap is too narrow. The cell has 216 sites, on r²SCAN's lattice, with a shifted 2×2×2 k-mesh and smooth cutoffs centred on 300 eV (HSE06 and HISS) and 390 eV (DD-r²SCAN and r²SCAN). Each charge's start came from a search of many sites, shapes and spins in r²SCAN and HSE06, on an earlier build. HSE06 relaxed those starts. To find two states that a downhill path joins, one charge's structure is then given the other charge and relaxed. Each method relaxed both states at those spins, and followed each along the line through the minima, with closed shells kept unpolarised. Lower electronic states were searched for at both minima's structures, and not at the other points. The points take a looser SCF tolerance than the default, which moved a test's energy by under 0.2 meV. Where the carrier leaves its orbital on the defect, the difference of the two curves is extended as a straight line. Levels have Kumagai and Oba's correction (Phys. Rev. B 89, 195205), and count from that method's own band edges. Cross-sections follow Alkauskas, Yan and Van de Walle (Phys. Rev. B 90, 075202), on each method's anharmonic curves. All take HSE06's electron–phonon coupling with the bands within 26 meV of the edge, uncorrected for the cell's charge, and a point charge's Sommerfeld factor at HSE06's harmonic mean mass. That analysis is by our own code. There is no spin–orbit coupling, dispersion term, vibrational entropy or narrowing of the gap by vibrations.", "lab_check": {"result": "This kind missed most of the marks that were set before it was compared with measurements. Only its levels passed. The figures are HSE06's, mostly for Si, Ge and GaN, and no gate oxide or silicon nitride was checked.", "levels": "Passed in HSE06 and DD-r²SCAN, and missed in the other two. 55 of 57 were found, and missed by 0.13 eV on average (10% of the gap), and by up to 0.67. DD-r²SCAN's missed by 0.13, HISS's by 0.18 and r²SCAN's by 0.28. Differences within a host missed by 0.14 eV, which is 90% of their mean size, though those over 0.2 eV had the right sign in 93% of pairs. The only three in oxides (Ga₂O₃ and ZnO) were all about 0.4 eV too shallow (34 to 71% of their depth). HSE06's gaps of GaN and AlN are 8% too narrow, and the other hybrids' 5 to 16% too wide. Oxides' gaps may be further off.", "relaxation_energies": "Missed. 20 were too large by 0.17 eV on average (53% of the measured mean), as an offset and not a factor, and the other hybrids' were larger still. In GaN about 0.07 eV of that comes from how the measured ones are defined. Changes within a host were good to 28%, and those over 0.1 eV had the right sign in 96% of pairs. Ten phonon energies were 37% too low, largely as they leave out the ions beyond the cell.", "light": "Missed. All 16 energies were too low, by 0.45 eV on average (17%; DD-r²SCAN's missed by 12% and HISS's by 11%) and by up to 1.3 in ZnO, though changes over 0.2 eV within a host all had the right sign. Ten widths in GaN were within 11% on average, but their order was unreliable.", "cross_sections": "Missed badly. 30 of 44 got a value. The 16 that release under three times their relaxation energy were off by a median factor of 10, and by up to 10⁵. The other 14 were off by a median factor of about 6,000, and by up to 10¹⁰ or more, nearly all too low, as were all 7 at attractive centres.", "barriers": "Missed. The cross-sections' own had a value for only 11, which missed by 0.02 eV on average, or as much as their size. Of the 16 classical barriers on the curves, 8 were under 0.1 eV, and the rest were 0.12 to 2.3 eV. So a high barrier or a small cross-section here doesn't show that the real capture is slow."}, "known_error": "A random sample, of 69 levels of 25 defects, was repeated in HSE06 in a cell about twice as large, at one k-point. In gaps over 2 eV the levels moved by 0.3% of the gap on average, the relaxation energies by 1.5% of their mean and the barriers by 5% of theirs. In narrower gaps those were 1.3%, 7% and 27%, the last mostly in a few cases. Cross-sections typically moved under twofold, but at worst by over 10⁵ (in Ge). By the later, fuller set of those repeats, about one in nine distances between the minima, and one in seven Huang–Rhys factors, moved by 10% or more. Searching 26 crossings in all coordinates changed their barriers by about 20% of their mean, and lowered 5 by over 0.1 eV. In a small cell, VASP's HSE06 repeated 172 sums of the two relaxation energies to 0.3% of their mean in the wider gaps, and to 0.5% in the narrower. In one more it ended in another electronic state, and was 55% higher. A barrier that rests on an extended curve is rough. Searching 61 defects again, with three times the random moves, found a lower state at 7 of their 183 stable charges (4%).", "definitions": "Q is the mass-weighted distance along the straight line from the higher charge's minimum (x = 0) to the lower's (x = 1). A charge's relaxation energy is its energy at the other's structure above its own minimum. Its phonon energy is from the cell's curvature along Q about that minimum, and its Huang–Rhys factor counts the phonons in its relaxation. A barrier on the curves is the least classical energy at which the two states meet, with the carrier at its band's edge. Tunnelling or a crossing off the line can make a real activation energy far lower, and a repulsive centre's field adds to it. Marcus's is (released − λ)²/4λ, for the mean relaxation energy λ, where the two are within twofold. A capture is inverted if it releases more than the final charge's relaxation energy. Light's energies are vertical ones, between the level and that band's edge. They're given where they lie in the gap and both charges keep the carrier on the defect, and don't show that it glows. A width is at half height, for a Gaussian. It takes one vibration along the line for all those in the cell, and so is narrower than they would give wherever soft and stiff ones both take part. A cross-section is for direct capture by many phonons alone, into one final structure, and is the coefficient over √(3kT/m), with the density-of-states mass. It leaves out capture through excited or hydrogen-like states, other vibrations, Auger capture and light, so a real one can be far larger. The carrier is taken to be in its band, though many oxides trap holes by themselves. A host's atom between the sites, with an empty site beside it, has sometimes just swung aside by about 1 Å, with its bonds whole. A small v is a vacancy.", "notes_with_values_in_HSE06_unless_they_name_another_method": ["Some of these results are doubtful; see the notes after them."], "band_gap_eV": {"HSE06": 1.14, "DD-r²SCAN": 1.15, "HISS": 1.42, "r²SCAN": 0.77}, "level_above_valence_band_eV": {"HSE06": 0.84, "DD-r²SCAN": 0.87, "HISS": 1.1, "r²SCAN": 0.67}, "distance_between_the_minima_u½Å": {"HSE06": 9.32, "DD-r²SCAN": 8.75, "HISS": 8.64, "r²SCAN": 8.89}, "longest_move_of_an_atom_Å": {"HSE06": 0.94, "DD-r²SCAN": 0.88, "HISS": 0.89, "r²SCAN": 0.9}, "states": [{"charge": 1, "net_spin_μB": 1, "structure_in_HSE06": "One Sb lies on a 4-fold site of Si, with 3 Si at 2.54 Å and 1 As at 2.74 Å. One As lies on a 4-fold site of Si, with 3 Si at 2.40 Å and 1 Sb at 2.74 Å. Those two atoms are 2.74 Å apart.", "relaxation_energy_eV": {"HSE06": 0.71, "DD-r²SCAN": 0.7, "HISS": 0.76, "r²SCAN": 0.68}, "phonon_energy_meV": {"HSE06": 13, "DD-r²SCAN": 13, "HISS": 13, "r²SCAN": 14}, "Huang_Rhys_factor": {"HSE06": 55.0, "DD-r²SCAN": 55.0, "HISS": 58.0, "r²SCAN": 49.0}}, {"charge": 0, "net_spin_μB": 0, "structure_in_HSE06": "One Sb lies on a 4-fold site of Si, with 3 Si at 2.56 Å. One As lies between the sites, with 6 Si at 2.36 to 3.05 Å. A 4-fold site of Si is empty, 2.13 Å from the Sb and 1.18 Å from the As. Those two atoms are 3.31 Å apart.", "relaxation_is_a_rough_one_from_an_extended_curve_in": "HSE06, DD-r²SCAN, HISS and r²SCAN", "relaxation_energy_eV": {"HSE06": 0.31, "DD-r²SCAN": 0.25, "HISS": 0.29, "r²SCAN": 0.17}, "phonon_energy_meV": {"HSE06": 13, "DD-r²SCAN": 12, "HISS": 14, "r²SCAN": 11}, "Huang_Rhys_factor": {"HSE06": 24.0, "DD-r²SCAN": 20.0, "HISS": 21.0, "r²SCAN": 15.0}}], "electron_capture": {"reaction": "As_Si–Sb_Si(+1) + e⁻ → As_Si–Sb_Si(0)", "centre": "attractive", "energy_released_eV": {"HSE06": 0.3, "DD-r²SCAN": 0.28, "HISS": 0.32, "r²SCAN": 0.1}, "barrier_rests_on_an_extended_curve_in": "HSE06, DD-r²SCAN, HISS and r²SCAN", "barrier_on_the_curves_eV": {"HSE06": 0.0, "DD-r²SCAN": 0.01, "HISS": 0.01, "r²SCAN": 0.02}, "absorbed_light_that_frees_the_carrier_eV": {"HSE06": 1.01, "DD-r²SCAN": 0.98, "HISS": 1.08}, "doubts_on_the_cross_section": "A value over 1.3e-13 cm² passes what s-wave scattering allows at 300 K, so it only shows that the capture is very fast.", "direct_multiphonon_cross_section_at_300_K_cm²": {"HSE06": 3.8e-12, "DD-r²SCAN": 3e-12, "HISS": 3.7e-12, "r²SCAN": 1.3e-12}, "its_range_among_the_hybrids_in_decades": 0.1, "in_HSE06": {"coupling_eV_per_u½Å": 0.02, "coupling_taken_at": "As_Si–Sb_Si(0)", "Sommerfeld_factor_at_300_K": 7.4, "coefficient_at_300_K_cm³_per_s": 7.9e-05, "cross_section_cm²": {"150 K": 1e-11, "450 K": 2.1e-12}, "its_activation_energy_near_300_K_eV": -0.04}}, "hole_capture": {"reaction": "As_Si–Sb_Si(0) + h⁺ → As_Si–Sb_Si(+1)", "centre": "neutral", "energy_released_eV": {"HSE06": 0.84, "DD-r²SCAN": 0.87, "HISS": 1.1, "r²SCAN": 0.67}, "barrier_rests_on_an_extended_curve_in": "HSE06, DD-r²SCAN and HISS", "barrier_on_the_curves_eV": {"HSE06": 0.02, "DD-r²SCAN": 0.02, "HISS": 0.1, "r²SCAN": 0.0}, "emitted_light_eV": {"HSE06": 0.13, "DD-r²SCAN": 0.17, "HISS": 0.34}, "its_width_at_0_K_eV": {"HISS": 0.16}, "doubts_on_the_cross_section": "In HSE06 and DD-r²SCAN the curves cross close to the minimum at which the coupling was taken, where a coupling that is linear in the move vanishes, so the cross-section may be off tenfold or more, mostly by being too small.", "direct_multiphonon_cross_section_at_300_K_cm²": {"HSE06": 4.8e-15, "DD-r²SCAN": 5.5e-15, "HISS": 1.1e-15}, "its_range_among_the_hybrids_in_decades": 0.7, "in_HSE06": {"coupling_eV_per_u½Å": 0.04, "coupling_taken_at": "As_Si–Sb_Si(0)", "Sommerfeld_factor_at_300_K": 1.0, "coefficient_at_300_K_cm³_per_s": 7.5e-08, "cross_section_cm²": {"150 K": 5.4e-15, "450 K": 4e-15}, "its_activation_energy_near_300_K_eV": -0.01}}, "agreement_between_methods": {"the_level_lies": {"in the gap's upper half": "HSE06, DD-r²SCAN, HISS and r²SCAN"}, "the_lower_barrier_on_the_curves_is": {"neither, within 0.05 eV or both too high": "HSE06, DD-r²SCAN and r²SCAN", "the electron's": "HISS"}, "the_electron's_capture_is": {"not inverted": "HSE06 and r²SCAN", "inverted": "DD-r²SCAN and HISS"}, "the_hole's_capture_is": {"inverted": "HSE06, DD-r²SCAN and HISS", "not inverted": "r²SCAN"}, "range_of_λ_among_the_hybrids_as_percent_of_its_mean": 10}, "atoms_in_HSE06": {"orbital_that_takes_the_carrier": "By Löwdin's projections at x = 0.5 and one k-point, which can make like atoms differ, it has 28% on As1 (mostly p) and 20% on Sb1 (mostly p), and 10% on the half of the atoms that is furthest from the defect.", "bonds_and_near_distances_that_change_most_Å_from_+1_to_0": ["Sb1–As1 2.738 → 3.314", "Si1–As1 2.398 → 2.357", "Si2–As1 2.398 → 2.358", "Si3–As1 2.398 → 2.358", "Si6–Sb1 2.536 → 2.558", "Si5–Sb1 2.536 → 2.558"], "columns": "atom | place at x = 0, in Å from the defect's middle | move to x = 1, in Å | moments at x = 0 and 1, in μB", "nearest_atoms": ["Sb1 | 0.79 -0.79 -0.79 | -0.21 0.21 0.21 | 0.17 0.00", "As1 | -0.79 0.79 0.79 | -0.54 0.54 0.54 | 0.13 0.00", "Si1 | 0.72 2.11 2.11 | 0.04 -0.01 -0.01 | 0.03 0.00", "Si2 | -2.11 -0.72 2.11 | 0.01 -0.04 -0.01 | 0.03 0.00", "Si3 | -2.11 2.11 -0.72 | 0.01 -0.01 -0.04 | 0.03 0.00", "Si4 | 2.20 0.78 -2.20 | -0.05 -0.10 0.05 | 0.02 0.00", "Si5 | -0.78 -2.20 -2.20 | 0.10 0.05 0.05 | 0.02 0.00", "Si6 | 2.20 -2.20 0.78 | -0.05 0.05 -0.10 | 0.02 0.00"]}, "curves_in_HSE06": {"columns": "x | Q in u½Å | the cell's energy in eV above its own minimum, of As_Si–Sb_Si(+1) | of As_Si–Sb_Si(0). Brackets mark a point that the curve leaves out, as one charge's electrons are changing their state there or before it, and a dash one that wasn't obtained.", "points": ["-0.86 | -8.03 | 2.622 | (2.777)", "-0.66 | -6.17 | 1.417 | (1.609)", "-0.47 | -4.34 | 0.625 | (0.841)", "-0.32 | -2.97 | 0.260 | (0.487)", "0.00 | 0.00 | 0.000 | (0.238)", "0.12 | 1.16 | 0.020 | (0.252)", "0.25 | 2.33 | 0.071 | 0.254", "0.38 | 3.49 | 0.141 | 0.241", "0.50 | 4.66 | 0.224 | 0.205", "0.62 | 5.82 | 0.317 | 0.148", "0.75 | 6.99 | 0.423 | 0.082", "0.88 | 8.15 | 0.552 | 0.024", "1.00 | 9.32 | 0.712 | 0.000", "1.31 | 12.19 | (1.277) | 0.233", "1.48 | 13.80 | – | 0.622", "1.70 | 15.82 | – | 1.397", "1.94 | 18.04 | – | 2.565"]}, "host_crystal": {"primitive_cell_Å": ["0.0000 2.7221 -2.7221", "-2.7221 -2.7221 0.0000", "0.0000 2.7221 2.7221"], "supercell_matrix": [[-3, -6, -3], [-3, 0, 3], [-3, 0, -3]], "nearest_image_Å": 16.3, "means_over_directions_in_HSE06": {"optical_permittivity": 11.22, "static_permittivity": 11.2}, "masses_of_one_band_and_valley_in_HSE06": {"electron": {"density_of_states": 0.32, "harmonic_mean": 0.26}, "hole": {"density_of_states": 0.57, "harmonic_mean": 0.22}}}, "notes_on_the_results": {"notes_with_values_in_HSE06_unless_they_name_another_method": ["In As_Si–Sb_Si(0), As has left its site.", "In the search for starts this pair at +1 lay above its separated parts at every Fermi level, so there it isn't bound, and would last only while they can't move.", "In HSE06, DD-r²SCAN, HISS and r²SCAN an atom moves by over 0.6 Å, so one straight vibration describes the change only roughly."]}, "run_times": ["HSE06 relaxation and search for lower electronic states in our DFT code, 3 runs (216 atoms): 32 to 47 s each on one H100.", "HSE06 in our DFT code: both charges' relaxations, the points of both curves, and the searches for lower electronic states (216 atoms): 337 s on one H100.", "HSE06 relaxation of the perfect supercell, and band edges in the primitive cell, in our DFT code (216 atoms): 23 s on one H200.", "HSE06 electron–phonon couplings with the band edges in our DFT code (216 atoms): 89 s on one H100.", "DD-r²SCAN in our DFT code: both charges' relaxations, the points of both curves, and the searches for lower electronic states (216 atoms): 625 s on one H100.", "DD-r²SCAN relaxation of the perfect supercell, and band edges in the primitive cell, in our DFT code (216 atoms): 20 s on one H200.", "HISS in our DFT code: both charges' relaxations, the points of both curves, and the searches for lower electronic states (216 atoms): 387 s on one H100.", "HISS relaxation of the perfect supercell, and band edges in the primitive cell, in our DFT code (216 atoms): 29 s on one H100.", "r²SCAN in our DFT code: both charges' relaxations, the points of both curves, and the searches for lower electronic states (216 atoms): 3,841 s on 32 vCPUs (Intel Xeon 6975P-C).", "r²SCAN relaxation of the perfect supercell, and band edges in the primitive cell, in our DFT code (216 atoms): 44 s on 32 vCPUs (AMD EPYC)."]}